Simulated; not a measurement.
{"formula": "Ca3SeS2", "space_group": "P-3m1", "property": "point defect", "of": {"defect": "Li on Ca's site", "site": ["Ca", "2d", "1/3", "2/3", 0.3255]}, "method": {"name": "HSE06 supercell at one k-point, with the atoms held where r²SCAN left them after a search in PBEsol, and corrected for its size", "program": "VASP 6.6.1, with our DFT code for the band gap and the permittivities, and pydefect 0.10.1 for the correction", "known_error": "Only two deep acceptors' levels were checked, which were 0.06 and 0.13 eV deeper than measured; it binds localised holes less deeply than our study in r²SCAN, by up to 2 eV in the widest gaps."}, "notes": ["Charges from +1 to −1 were calculated, in a supercell of 54 atoms whose images lie 12.2 Å apart. There, at one mean-value k-point, away from Γ, VASP relaxed eleven defect structures with PBEsol, and then, with r²SCAN, the best at each charge that the defect held. A relaxation stops, often at its first step in the second functional, once it is predicted to gain under 4 meV more in the first or 8 meV in the second, and that gain is counted. One that runs out of steps may have up to 50 meV left. The size correction (after Kumagai and Oba) uses a static permittivity of 10.9 to 11.0 by axis. Of two sites it is on the one that is lowest at a charge of −1, by 0.01 eV in PBEsol. Its other charges were started only there, and on another site its levels may differ.", "Only the nearest neighbours are listed, so longer bonds may be left out.", "The remaining notes are on the crystal's structure and ground state.", "The gap in r²SCAN is typically 20 to 30% too narrow, by our tests."], "caution": "Some of these results are doubtful; see the notes after them.", "values": {"host_band_gap_eV": 3.11, "stable_charges": [0, -1], "further_charges_may_be_stable": true, "transition_levels": [{"charges": "0/-1", "above_valence_band_eV": null, "below_conduction_band_eV": null}]}, "structure": {"cell": {"a": 4.083, "c": 10.008}, "sites": [["Ca", "1a", 0, 0, 0], ["Ca", "2d", "1/3", "2/3", 0.3255], ["Se", "1b", 0, 0, 0.5], ["S", "2d", "1/3", "2/3", 0.8372]], "relaxed_in": "r²SCAN", "starting_structure": "a calculated one from the Open Quantum Materials Database"}, "ground_state": {"method": "r²SCAN", "program": "our DFT code", "energy_above_hull_meV_per_atom": 7, "magnetic_order": "none"}, "notes_on_the_results": {"notes": ["VASP then ran HSE06 on two of the defect's structures and on the perfect cell, with the atoms held. Those are the states that were stable in r²SCAN or might become so, and the hybrid hasn't tested any other charge. The valence-band top is the perfect cell's highest level, moved by r²SCAN's step from its k-point to the true top, and the gap of 3.1 eV is HSE06's by our DFT code.", "As the Fermi level rises through the gap, the defect's charge goes from 0 to −1. (0/−1) isn't settled: at a charge of 0, the study in r²SCAN, with self-interaction taken out, traps its hole, and the hybrid binds it less than that study does, and by under 0.6 eV if at all, on a structure from that study. It isn't known whether the defect can turn positive.", "Counting from the valence-band top, the study from r²SCAN's energies, in the same gap, has (0/−1) at 0.62 eV. That study's energy at a charge of 0 isn't plain r²SCAN's, whose self-interaction tends to spread a carrier. The trapped hole's energy is taken from its orbital, as calculated in the same structure without that carrier.", "At a charge of −1, it has 3 S at 2.90 Å and 3 Se at 2.92 Å, where Ca had 3 S at 2.86 Å and 3 Se at 2.93 Å.", "With self-interaction taken out, the study in r²SCAN traps a hole 0.62 eV from the valence-band top, at a charge of 0. Methods can differ by half an eV or more on such a carrier, even on one structure.", "These further numbers aren't settled. A state at a charge of 0 isn't counted, since a carrier is bound less than in r²SCAN with its self-interaction taken out. If it is counted, then by HSE06's own states, at 0 and −1, (0/−1) lies 0.29 eV above the valence-band top. The energy of so spread a hole depends on the cell. At its one k-point, the perfect crystal's highest filled level lies 0.13 eV below the valence-band top, and the hole gains up to 0.10 eV by exchange with itself.", "No starting structure put a second hole into the first one's distortion, so a state with two may lie lower than any here, which would deepen its level or add one.", "HSE06 often makes so wide a gap too narrow, by a few tenths of an eV or, in the widest, by over 2 eV, so levels may lie further from one edge or both than is given, and one just inside the true gap may be missed."]}, "run_times": {"this_property": ["Our DFT code, r²SCAN single point (6 atoms, 72 k-points): 5 s on 4 vCPUs (Intel Xeon).", "Our DFT code, HSE06 single point (6 atoms, 72 k-points): 17 s on 16 vCPUs (AMD EPYC).", "Our DFT code, r²SCAN single point with band energies (6 atoms, 144 k-points, bands at 4 k-points): 5 s on 4 vCPUs (Intel Xeon).", "Our DFT code, r²SCAN DFPT Γ-point phonons, permittivity and Born charges with their ground state (6 atoms, 72 k-points, further k-points of its own for the field's response): 41 s on 4 vCPUs (Intel Xeon).", "pydefect, finite-size charge corrections, 16 runs: 2 to 3 s each on 4 vCPUs, summing to 33 s.", "Its runs, timed or not, include those on the perfect crystal, and the semilocal search for the defect's structures."]}}